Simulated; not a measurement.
{"formula": "CoPO4·H2O", "space_group": "C2/c", "property": "band gap", "method": {"name": "HSE06, without phonons or spin–orbit coupling", "program": "dft", "known_error": "In our tests on 44 magnetic insulators of 3d metals, HSE06 missed the measured gap, mostly an edge of absorption, by 0.7 eV on average, and was usually too wide."}, "notes": ["HSE06's band edges were sought on its k-mesh, at points where the ground state's bands lie at or near their edges, and where its own levels pointed to a narrower gap. So a place that symmetry doesn't fix is usually taken from those bands, and is only rough.", "Excitations within a partly filled d shell can absorb light far below this gap.", "Coordinates of k are in the reciprocal axes of the conventional cell.", "The remaining notes are on the crystal's structure and ground state.", "r²SCAN+U can choose the wrong magnetic order, or give one to a crystal that really has none."], "structure": {"cell": {"a": 6.561, "b": 7.933, "c": 7.305, "beta": 114.04}, "sites": [["Co", "4c", 0.25, 0.25, 0], ["H", "8f", 0.091, 0.0485, 0.6996], ["P", "4e", 0, 0.4211, 0.25], ["O", "4e", 0, 0.8772, 0.25], ["O", "8f", 0.0347, 0.3073, 0.094], ["O", "8f", 0.2108, 0.4716, 0.8508]], "relaxed_in": "r²SCAN+U (U = 2.3 eV on Co)", "starting_structure": "a guess, made by putting other elements into another crystal's structure, and relaxing or resizing it with learned potentials"}, "values": {"band_gap_eV": 2.81, "gap_type": "indirect", "valence_top_at": "near k = (0.44, 0.22, 0.22)", "conduction_bottom_at": "zone-boundary point k = (0, 1, 0.5)", "least_direct_gap_eV": 2.89, "least_direct_gap_at": "near k = (0.44, 0.22, 0.22)", "sizes_of_the_largest_moments_within_atomic_spheres_μB": {"Co": 3.08, "O": 0.14}}, "ground_state": {"method": "r²SCAN+U", "program": "dft", "energy_above_hull_meV_per_atom": 8, "band_gap_eV": 1.52, "magnetic_order": "antiferromagnetic", "kind_of_order_is_decided_in_this_method": false}, "run_times": {"this_property": ["HSE06 single point with band energies (18 atoms, 45 k-points, bands at 8 k-points, spin-polarised): 1.8 min on 16 vCPUs (Intel Xeon)."]}}